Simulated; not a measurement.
{"formula": "BaMnTeO6", "space_group": "P312", "property": "lattice thermal conductivity", "of": {"temperature_K": 300}, "method": {"name": "the phonons' Boltzmann equation with three-phonon, four-phonon and isotope scattering but none by spins, and wave-like tunnelling between branches, on forces from r²SCAN+U", "program": "The DFT code, phono3py 4.13 and FourPhonon 1.3, with our own scripts for the force constants", "known_error": "In our test of r²SCAN near 300 K on 44 crystals that are bonded in three dimensions, it lay typically 13% above single crystals' measured values and 50% above polycrystals', and one in ten was off by a factor of 2. None of those was a metal or a magnet, or held hydrogen."}, "notes": ["The crystal is taken as perfectly ordered, and any mixing of its elements on one kind of site, as in a solid solution, would usually lower the conductivity, and greatly if their masses differ widely.", "The conductivity is a mean over directions, for the perfect lattice as it is at 0 K, whether or not that survives to this temperature.", "The force constants were fitted to the forces in 78 randomly displaced supercells, with Born charges found by perturbation theory with PBEsol+U, on the crystal as relaxed in that, with a U of 3.9 eV on Mn.", "The strongest bonds set the cubic forces' share, which says little of a loosely held atom.", "The carriers' medians are weighted by the heat that each mode carries, and that of the free path needn't be the product of the other two. These medians follow whichever modes still carry the heat, so more scattering can raise them.", "The carriers' speed along a direction is only its part that way, and the figures that name no direction are of the mean.", "Branches are counted from the lowest at each wavevector.", "The phonons' mesh has 1,089 wavevectors, and a listed mode's share of the heat is that of all its equivalent wavevectors together. The modes nearest Γ also stand for the longer waves that the mesh misses, so their shares, and those of the lowest frequencies, depend on the mesh.", "Tunnelling between branches is in the conductivity, and is left out of the shares of the heat and of the medians.", "The grains' walls are taken to scatter every phonon. The values by axis within one grain include tunnelling.", "The heat capacity and the diffusivity too are the vibrations' alone.", "Wavevectors q are in the reciprocal axes of the conventional cell.", "The values leave out spin–orbit coupling.", "The remaining notes are on the crystal's structure and ground state.", "In our tests on oxides, the gap in r²SCAN with a U missed measured ones by 0.5 eV on average, and was about as often too wide as too narrow.", "r²SCAN+U can choose the wrong magnetic order, or give one to a crystal that really has none."], "values": {"conductivity_W_per_m_K": 8.1, "conductivity_by_axis_W_per_m_K": {"a": 9.8, "b": 9.8, "c": 4.7}, "isotopically_pure_conductivity_W_per_m_K": 8.2, "conductivity_in_100_nm_grains_W_per_m_K": 5.8, "conductivity_by_axis_within_one_100_nm_grain_W_per_m_K": {"a": 7.2, "b": 7.2, "c": 3.0}, "frequency_below_which_heat_is_carried_in_100_nm_grains_cm-1": {"50%": 90, "90%": 305}, "percent_of_heat_by_the_lowest_three_branches_in_100_nm_grains": 55, "lattice_thermal_diffusivity_mm2_per_s": 3.9, "isochoric_heat_capacity_MJ_per_m3_K": 2.08, "heat_carriers": {"median_free_path_nm": 27, "median_speed_km_per_s": 2.6, "median_lifetime_ps": 12, "percent_of_heat_capacity_that_carries_half_the_heat": 3.3}, "heat_carriers_along_the_best_direction": {"median_speed_km_per_s": 2.0, "median_lifetime_ps": 11, "percent_of_heat_capacity_that_carries_half_the_heat": 2.4}, "heat_carriers_along_the_worst_direction": {"median_speed_km_per_s": 1.9, "median_lifetime_ps": 16, "percent_of_heat_capacity_that_carries_half_the_heat": 0.65}, "frequency_below_which_heat_is_carried_cm-1": {"50%": 71, "90%": 259}, "percent_of_heat_by_frequency_cm-1": {"0 to 50": 30, "50 to 100": 38, "100 to 150": 10, "150 to 200": 10, "200 to 250": 3, "250 to 300": 3, "300 to 350": 5, "over 350": 3}, "percent_of_heat_by_branch": {"1": 18, "2": 21, "3": 26, "4": 4, "5": 5, "6": 9, "7 to 27": 18}, "modes_that_carry_the_most_heat": [{"branch": 3, "at": "q = (1/11, 0, 0)", "equivalent_wavevectors": 6, "frequency_cm-1": 43, "speed_km_per_s": 6.0, "lifetime_ps": 48, "percent_of_heat": 6.7}, {"branch": 2, "at": "q = (1/11, 0, 1/9)", "equivalent_wavevectors": 12, "frequency_cm-1": 28, "speed_km_per_s": 3.0, "lifetime_ps": 58, "percent_of_heat": 3.5}, {"branch": 3, "at": "q = (1/11, 0, 1/9)", "equivalent_wavevectors": 12, "frequency_cm-1": 50, "speed_km_per_s": 5.5, "lifetime_ps": 16, "percent_of_heat": 3.3}, {"branch": 3, "at": "q = (0, 0, 1/9)", "equivalent_wavevectors": 2, "frequency_cm-1": 31, "speed_km_per_s": 4.8, "lifetime_ps": 82, "percent_of_heat": 2.5}, {"branch": 1, "at": "q = (1/11, 0, 1/9)", "equivalent_wavevectors": 12, "frequency_cm-1": 27, "speed_km_per_s": 3.4, "lifetime_ps": 26, "percent_of_heat": 1.9}, {"branch": 2, "at": "q = (1/11, 0, 0)", "equivalent_wavevectors": 6, "frequency_cm-1": 25, "speed_km_per_s": 3.5, "lifetime_ps": 22, "percent_of_heat": 1.1}, {"branch": 2, "at": "q = (1/11, 1/11, 1/9)", "equivalent_wavevectors": 6, "frequency_cm-1": 37, "speed_km_per_s": 2.8, "lifetime_ps": 49, "percent_of_heat": 1.1}, {"branch": 2, "at": "q = (1/11, 1/11, 0)", "equivalent_wavevectors": 6, "frequency_cm-1": 39, "speed_km_per_s": 3.2, "lifetime_ps": 36, "percent_of_heat": 1.1}], "heat_capacity_weighted_anharmonic_linewidth_percent_of_frequency": 0.87, "cubic_forces_at_classical_thermal_displacements_percent_of_harmonic": 13, "four_phonon_percent_of_heat_carrying_phonons_scattering": 6, "tunnelling_percent_of_conductivity": 2}, "structure": {"cell": {"a": 5.115, "c": 5.824}, "sites": [["Ba", "1a", 0, 0, 0], ["Mn", "1d", "1/3", "2/3", 0.5], ["Te", "1f", "2/3", "1/3", 0.5], ["O", "6l", 0.0028, 0.386, 0.6854]], "relaxed_in": "r²SCAN+U (U = 1.7 eV on Mn)", "starting_structure": "a calculated one from the Alexandria database"}, "ground_state": {"method": "r²SCAN+U", "program": "dft", "energy_above_hull_meV_per_atom": 0, "magnetic_order": "antiferromagnetic"}, "notes_on_the_results": {"notes": ["The forces are those of the antiferromagnetic state that was calculated, at 0 K. Its spins then have less symmetry than the crystal, so the fit averages the force constants over their domains, and misses the harmonic forces by 0.7%. Heat that the spins carry is left out, and so is their scattering of phonons. That scattering would lower the lattice's part, above all where the spins are disordered. In our test at 300 K, MnF₂, MnO and MnTe, and NiO and Fe₂O₃ with a U, came out at 0.7 to 1.4 times their measured conductivities, but Cr₂O₃ at 3.4 times.", "The conductivity would be 6% higher without four-phonon scattering, and 1% lower in the relaxation-time approximation.", "Our own correction for the longest sound waves, which phono3py's mesh samples poorly, gives 8% of the conductivity.", "By the fitted force constants, the lowest optical mode at Γ is 94 cm⁻¹, moving the atoms mostly perpendicular to c, with 67% of its kinetic energy on Ba, 15% on Te and 12% on O; and the lowest mode of the waves that double the cell, at L, is 52 cm⁻¹, moving the atoms mostly perpendicular to c, with 53% of its kinetic energy on Ba, 20% on O and 19% on Te. A mode can be low because its atoms are heavy, so these shares needn't show which atom is held most loosely.", "A separate calculation of its harmonic spectrum, by frozen waves, found no imaginary mode at its own wavevectors."]}, "run_times": {"this_property": ["Drawing of randomly displaced supercells: 2 s on 4 vCPUs (AMD EPYC).", "r²SCAN+U single point, 11 runs (spin-polarised): from 3 s (90 atoms, 4 k-points) to 4 s (90 atoms, 6 k-points) on one H100 GPU, summing to 39 s.", "r²SCAN+U single point, 50 runs (spin-polarised): from 8 s (54 atoms, 4 k-points) to 48 s (72 atoms, 6 k-points) on 16 vCPUs, summing to 20 min.", "r²SCAN+U single point, 21 runs (spin-polarised): from 20 s (54 atoms, 4 k-points) to 4.0 min (72 atoms, 4 k-points) on 4 vCPUs, summing to 19 min.", "PBEsol+U single point (18 atoms, 36 k-points, spin-polarised): 12 s on 4 vCPUs (AMD EPYC 9R45).", "PBEsol+U single point (18 atoms, 150 k-points, spin-polarised): 21 s on 16 vCPUs (AMD EPYC).", "PBEsol+U relaxation (18 atoms, 36 k-points, spin-polarised, 6 steps): 13 s on 16 vCPUs (AMD EPYC).", "PBEsol+U single point with band energies (18 atoms, 150 k-points, bands at 67 k-points, spin-polarised): 1.7 min on 4 vCPUs (Intel Xeon 6975P-C).", "PBEsol+U single point with band energies (18 atoms, 150 k-points, bands at 12 k-points, spin-polarised): 17 s on 16 vCPUs (AMD EPYC).", "PBEsol+U DFPT permittivity and Born charges with their ground state (18 atoms, 60 k-points, 144-point k-mesh for the field's response in a reduced basis, spin-polarised): 2.1 min on one H100 GPU.", "phono3py and FourPhonon, phonon Boltzmann transport with three-phonon scattering and randomly sampled four-phonon processes, after a fit of force constants to given forces (9 atoms, 1,089 three-phonon q-points): 3.6 min on 16 vCPUs (AMD EPYC).", "Together these used 7.8 vCPU-hours and 2.8 min of an H100."]}}